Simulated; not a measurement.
{"formula": "KBeAcF6", "space_group": "P2_1/m", "property": "refractive index and optical absorption", "method": {"name": "r²SCAN by independent particles, moved to HSE06's gap, without excitons, local fields, phonons or spin–orbit coupling", "program": "dft", "known_error": "In our tests on 54 crystals with direct gaps over 1.2 eV, it missed the refractive index measured below the gap by 3% on average, while Abbe numbers were about a quarter too high, and absorption near the edge was often only half the measured."}, "notes": ["The onsets rest on HSE06's gap, which is too narrow in such halides, and leave out excitons, which lower a real edge and so take back part of that error. In our tests on five, that gap lay from 1.5 eV under the measured edge of absorption to 0.3 above it.", "The remaining notes are on the crystal's structure and ground state.", "The gap of a halide in r²SCAN is typically 25 to 35% too narrow, by our tests."], "caution": "Some of these results are doubtful; see the notes after them.", "values": {"refractive_index_at_long_wavelengths": 1.45, "electronic_permittivity": 2.11, "refractive_index_at_589_nm": 1.46, "refractive_index_at_589_nm_by_polarisation": {"nearly perpendicular to the bc plane": 1.45, "at 8° from c": 1.46, "along b": 1.46}, "birefringence_at_long_wavelengths": 0.01, "birefringence_at_589_nm": 0.011, "abbe_number": 110, "onset_of_direct_absorption_at_1_per_μm_eV": 9.29, "onset_above_band_gap_eV": 0.13, "onset_of_direct_absorption_at_10_per_μm_eV": 10.14, "direct_absorption_at_589_nm_per_μm": 0, "efficiency_of_an_ideal_solar_cell_0.5_μm_thick_by_direct_absorption_percent": 0.0}, "structure": {"cell": {"a": 6.092, "b": 6.482, "c": 7.493, "beta": 111.21}, "sites": [["K", "2e", 0.0692, 0.25, 0.208], ["Be", "2e", 0.7421, 0.25, 0.5], ["Ac", "2e", 0.3865, 0.25, 0.8121], ["F", "2e", 0.4961, 0.25, 0.5161], ["F", "2e", 0.9352, 0.25, 0.7032], ["F", "4f", 0.2281, 0.5613, 0.6156], ["F", "4f", 0.2893, 0.4983, 0.0313]], "relaxed_in": "r²SCAN", "starting_structure": "a guess, made by putting other elements into another crystal's structure, and relaxing or resizing it with learned potentials"}, "ground_state": {"method": "r²SCAN", "program": "dft", "energy_above_hull_meV_per_atom": 35, "magnetic_order": "none"}, "notes_on_the_results": {"notes": ["Every transition is moved up by 1.29 eV, which makes the least direct gap 9.16 eV, as in HSE06. That is also its band gap.", "The transition across r²SCAN's least direct gap, at Γ, is weak: its Kane energy 2|p|²/m is 1.00 eV, as a mean over polarisations. The first transition at that point whose mean Kane energy is 1 eV or more lies 0.12 eV higher.", "Some polarisation reaches 1 per μm at 9.20 eV, and at 9.54 eV all of them do, a spread of 0.35 eV. The first polarisation lies along b and the last nearly perpendicular to the ab plane, 90° apart.", "Up to 16 eV, the mean ε₂, smoothed by 0.1 eV, has a peak of 2.6 at 12.9 eV.", "Spin–orbit coupling, which is left out, narrows the least direct gap by 0.13 eV, and may move the onsets by as much."]}, "run_times": {"this_property": ["HSE06 single point with band energies (18 atoms, 3×3×3 k-mesh, bands at 7 k-points): 32 s on 16 vCPUs (Intel Xeon).", "r²SCAN single point with independent-particle optics, 2 runs (18 atoms, 60 k-points): 27 s (1 k-point for the optics, 71 empty bands) and 16 min (94 empty bands, k·p interpolation between the k-points) on 4 vCPUs.", "Together these used 74 vCPU-minutes."]}}